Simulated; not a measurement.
{"formula": "KLiCdS2", "space_group": "P3m1", "property": "refractive index and optical absorption", "method": {"name": "r²SCAN by independent particles, moved to HSE06's gap, without excitons, local fields, phonons or spin–orbit coupling", "program": "dft", "known_error": "In our tests on 54 crystals with direct gaps over 1.2 eV, it missed the refractive index measured below the gap by 3% on average, while Abbe numbers were about a quarter too high, and absorption near the edge was often only half the measured."}, "notes": ["The onsets share the error of HSE06's gap. In our tests on 150 semiconductors to which it gave 1 to 4 eV, HSE06 missed the measured gap by 0.3 eV on average, and was up to about 1 eV too narrow in ionic ones.", "The remaining notes are on the crystal's structure and ground state.", "The gap in r²SCAN is typically 20 to 30% too narrow, by our tests."], "caution": "The crystal's structure or ground state is in some doubt; see the notes after the results.", "structure": {"cell": {"a": 4.193, "c": 7.648}, "sites": [["K", "1a", 0, 0, 0], ["Li", "1b", "1/3", "2/3", 0.336], ["Cd", "1c", "2/3", "1/3", 0.5939], ["S", "1b", "1/3", "2/3", 0.7133], ["S", "1c", "2/3", "1/3", 0.2671]], "relaxed_in": "r²SCAN", "starting_structure": "a guess, made by putting other elements into another crystal's structure, and relaxing or resizing it with learned potentials"}, "values": {"refractive_index_at_long_wavelengths": 2.05, "electronic_permittivity": 4.21, "refractive_index_at_589_nm": 2.15, "refractive_index_at_589_nm_by_polarisation": {"across c": 2.14, "along c": 2.16}, "birefringence_at_long_wavelengths": 0.024, "birefringence_at_589_nm": 0.016, "abbe_number": null, "onset_of_direct_absorption_at_1_per_μm_eV": 2.75, "onset_above_band_gap_eV": 0.05, "onset_of_direct_absorption_at_10_per_μm_eV": 3.82, "direct_absorption_at_589_nm_per_μm": 0, "efficiency_of_an_ideal_solar_cell_0.5_μm_thick_by_direct_absorption_percent": 7.5}, "ground_state": {"method": "r²SCAN", "program": "dft", "energy_above_hull_meV_per_atom": 10, "magnetic_order": "none"}, "notes_on_the_results": {"notes": ["Every transition is moved up by 0.56 eV, which makes the least direct gap 2.70 eV, as in HSE06. That is also its band gap.", "The transition across r²SCAN's least direct gap, at Γ, is allowed: its Kane energy 2|p|²/m is 2.62 eV, as a mean over polarisations (3.9 across c and 0.00 along c). That is summed over the 2 transitions within about 0.03 eV of the lowest.", "Some polarisation reaches 1 per μm at 2.72 eV, and at 2.98 eV all of them do, a spread of 0.25 eV. By axis, it is first reached at 2.72 eV across c and 2.98 eV along c.", "Up to 10 eV, the mean ε₂, smoothed by 0.1 eV, has peaks of 7.0 at 6.1 eV, 7.1 at 6.7 eV and 6.0 at 8.5 eV.", "The mean index rises by 0.0956 from 656 to 486 nm, for an Abbe number of 12.0, which doesn't count, since the crystal absorbs at or near those wavelengths.", "Sunlight (AM1.5G) offers 4.0 mA/cm² above the band gap of 2.70 eV, of which a film 500 nm thick on a mirror, with no reflection at its front, absorbs 3.4. With only the radiative loss of a perfect absorber with that gap, a film's efficiency would be 7.5%.", "The remaining notes are on the crystal's structure and ground state.", "The crystal lies 10 meV per atom above another structure of this formula, one from our own calculations in space group P2/m."]}, "run_times": {"this_property": ["HSE06 single point with band energies (5 atoms, 108 k-points, bands at 2 k-points): 9 s on 16 vCPUs (AMD EPYC).", "r²SCAN single point with independent-particle optics (5 atoms, 196 k-points, 45 bands, k·p interpolation between the k-points): 18 s on 4 vCPUs (Intel Xeon).", "r²SCAN single point with independent-particle optics (5 atoms, 196 k-points, 1 k-point for the optics, 10 empty bands): 7 s on 4 vCPUs (Intel Xeon).", "Together these used 4.1 vCPU-minutes."]}}